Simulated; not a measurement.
{"formula": "KAsSe2", "space_group": "Cc", "property": "the gap in a hybrid made for molecules, with unscreened exchange at long range", "method": {"name": "a long-range corrected hybrid, starting from the crystal as relaxed in r²SCAN+rVV10", "program": "dft", "settings": {"hybrid": "CAM-B3LYP"}, "run_in": "CAM-B3LYP", "as_run": ["The DFT code calculated the crystal as relaxed in r²SCAN+rVV10, with no atom moved, in CAM-B3LYP, which has 19% exact exchange at short range and 65% at long range, with parameters fitted to molecules."], "in_general": "CAM-B3LYP (Yanai et al., 2004) and LC-ωPBE (Vydrov and Scuseria, 2006) lack a crystal's screening. Spin–orbit coupling and zero-point motion are left out. Allowing for those, in our tests CAM-B3LYP's gaps were 1 to 3 eV too wide in semiconductors and main-group oxides, and LC-ωPBE's 4 to 5, reaching 5 and 7 with partly filled d shells. CAM-B3LYP was within about 1 eV in alkali halides and alkaline-earth fluorides. The DFT code gives the levels and the moments. Our own scripts find the band edges, taking levels between the k-mesh's points from a like hybrid of shorter range.", "caveats": ["It is sometimes given in P1, a subgroup of this structure's Cc."]}, "notes": ["The DFT code calculated the crystal as relaxed in r²SCAN+rVV10, with no atom moved, in CAM-B3LYP, which has 19% exact exchange at short range and 65% at long range, with parameters fitted to molecules."], "values": {"band_gap_by_CAM-B3LYP_in_eV": 4.89}, "structure": {"cell": {"a": 7.72, "b": 10.449, "c": 12.673, "beta": 108.74}, "sites": [["K", "4a", 0, 0.028, 0], ["K", "4a", 0.0606, 0.2808, 0.7653], ["As", "4a", 0.014, 0.4275, 0.4419], ["As", "4a", 0.0683, 0.3412, 0.173], ["Se", "4a", 0.3057, 0.4881, 0.2085], ["Se", "4a", 0.3557, 0.2259, 0.004], ["Se", "4a", 0.3409, 0.0529, 0.7416], ["Se", "4a", 0.3773, 0.1285, 0.4764]], "relaxed_in": "r²SCAN+rVV10", "starting_structure": "a calculated one from the Materials Project"}, "notes_on_the_results": {"notes": ["Band gap (CAM-B3LYP): 4.89 eV, indirect, from a point near k = (0, 0.4, 0) to a point near k = (0.05, 1, −0.21). The least direct gap is 4.98 eV, at a point near k = (0.05, 1, −0.21). r²SCAN+rVV10's own gap is 1.77 eV, and its least direct gap is 1.87 eV. Here k is in the reciprocal axes of the conventional cell."]}, "run_times": {"this_calculation": ["CAM-B3LYP single point (16 atoms, 30 k-points): 1.9 min on 32 vCPUs (AMD EPYC).", "The DFT code, double-range-separated hybrid single point with band energies (16 atoms, 30 k-points, bands at 7 k-points): 2.6 min on 32 vCPUs (AMD EPYC).", "Together these used 2.4 vCPU-hours."]}}